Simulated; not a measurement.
{"material": "amorphous SiO₂/largely crystalline HfO₂ with an oxide layer of 75% Be and 25% Li", "family": "dipole layers between amorphous silica and largely crystalline hafnia", "design": {"dopant": "Li", "codopant": "Be", "share": 75}, "added_cations_1e14_per_cm2": {"Be": 5.44, "Li": 1.81}, "method": "Learned potentials made this structure. NEP89 quenched the two films, and PET-MAD relaxed them, and then, with every mass set to 25 u, melted the middle of the stack at 5000 K, held it at 3200 K for 4.5 ps, cooled it to 1400 K in 9 ps and then to 100 K, and relaxed it. r²SCAN at 500 eV (PAW, Γ point, dipole correction) then relaxed it for up to 12 steps, towards 0.12 eV/Å. Atoms tagged 0 stayed where the potentials put them, and those tagged 2 moved as one body. The undoped stacks' and crystalline oxides' values were calculated beforehand in the DFT code, with the same PAW files. A threshold shift is the vacuum step of a blank, which is the same stack with a layer of HfO₂, less this stack's.", "check_against_measurements": "This method missed its check: for six elements, differences between mean shifts were 0.32 V off, where 0.25 was allowed and predicting no change gives 0.44. That supports a large change's direction, and not its size. The other quantities are unchecked. No measured shift was compared for Be. No measured shift was compared for Li.", "limits": "There is no silicon channel, gate metal or fixed charge, and the layer was put at the interface by hand. The potentials have no explicit long-range electrostatics. PET-MAD's energies favour large dipoles more than r²SCAN's do, so it probably exaggerates differences between layers. The slab's free faces can set its gap. The melt's height is fixed by an assumed volume for each oxide, which the added thickness mostly repeats.", "note": "This is one small glass. Its step scatters from glass to glass by 0.6 to 1.2 V, depending on the layer, so only the mean of many is a prediction. A state's shares are as the DFT code divides it among the atoms, and another division would give other shares.", "zero_of_the_shifts": "The blank only adds HfO₂ to HfO₂, which should shift nothing, yet its vacuum step lies 0.26 ± 0.05 V from that of the stack with no layer, for an unknown cause. So the zero of these shifts is unsure by about that much, and those from the blank were mostly more negative than the measured ones. This layer's mean shift is negative from the blank and positive from the stack with no layer, so the calculation doesn't show which way it moves a threshold.", "threshold_shift_of_all_cells_V": {"mean": -0.21, "standard_error": 0.079, "cells": 128, "mean_from_the_stack_with_no_layer": 0.055}, "r2SCAN": {"vacuum_step_hafnia_less_silica_eV": -0.217, "slab_gap_eV": 4.383, "highest_filled_state_shares": {"O": 0.93, "Si": 0.0, "Hf": 0.04, "Be": 0.02, "Li": 0.0}, "lowest_empty_state_shares": {"O": 0.4, "Si": 0.01, "Hf": 0.6, "Be": 0.0, "Li": 0.0}, "threshold_shift_V": -0.799, "largest_force_left_eV_per_angstrom": 0.074, "dopants": {"Be": {"effective_coordination_number": 2.97, "oxygen_bond_angstrom": 1.557, "share_of_its_oxygens_on_Si": 0.81, "share_of_its_oxygens_on_Hf": 0.38}, "Li": {"effective_coordination_number": 2.87, "oxygen_bond_angstrom": 1.961, "share_of_its_oxygens_on_Si": 1.0, "share_of_its_oxygens_on_Hf": 0.0}}, "Si_O_Si_bridges": 39, "oxygens_on_one_Si": 19, "O_O_bonds": 0}, "structure_from_the_learned_potentials": {"cell_angstrom": [10.5, 10.5, 28.0], "elements": "O Si O O O Si Si Si Si O O Si O O O O Si O O O O O O Si O Si O O O O O Si O O O O Si O O Si O O Si O Si Si O O O Si Si Si Si O Si Si O Si O O O Si Si O O O O O O O O O O Hf O O O Hf Hf Hf O O O Hf O O O O Hf Hf Hf Hf O Hf Hf O O O O O Hf Hf O O O Hf Hf Hf O O O O O O O Hf O O O O O O O Hf O O Hf Hf Hf O O Hf O O O O Hf O O O O O O Hf O O Be Be Be O O O O Be Li Be O Be Li", "tags": "100111011111110000011000110101110111101010111000010100011101000001110001222211122121211111112122112221212221222211121112211212122111221122112212111111111111111", "positions_angstrom": [[1.032, 8.823, 10.299], [4.524, 10.298, 6.097], [1.972, 4.996, 6.643], [3.163, 10.415, 10.135], [1.764, 3.541, 10.701], [0.744, 2.465, 11.328], [3.104, 3.962, 7.214], [2.095, 7.597, 16.721], [5.074, 0.731, 13.564], [1.224, 0.921, 11.353], [8.19, 7.201, 12.67], [1.266, 9.326, 14.023], [9.927, 2.49, 10.411], [7.379, 2.729, 10.444], [4.598, 0.019, 7.735], [3.506, 0.895, 5.434], [0.924, 6.164, 7.108], [7.426, 4.479, 6.49], [9.435, 8.549, 8.807], [0.435, 7.514, 17.134], [7.844, 9.168, 14.216], [1.912, 10.171, 7.039], [0.801, 6.593, 8.678], [9.848, 1.529, 6.442], [3.668, 1.074, 14.258], [8.646, 6.048, 11.626], [3.828, 8.836, 5.873], [10.325, 8.73, 13.479], [4.62, 3.964, 6.546], [0.352, 2.908, 12.882], [3.452, 5.601, 10.946], [0.043, 7.687, 9.645], [3.237, 8.404, 8.392], [5.417, 1.816, 12.452], [4.928, 7.256, 12.015], [3.063, 5.892, 13.523], [1.872, 9.96, 11.121], [7.57, 10.186, 7.691], [9.285, 4.826, 12.404], [2.565, 8.672, 6.917], [1.842, 8.411, 15.221], [9.697, 3.078, 6.848], [8.585, 1.688, 10.877], [5.309, 9.732, 12.841], [4.244, 5.857, 12.412], [2.15, 1.126, 6.317], [9.974, 0.565, 7.755], [9.91, 5.659, 6.725], [6.497, 2.114, 7.078], [3.202, 4.157, 10.249], [7.138, 0.727, 6.507], [8.931, 8.002, 13.862], [8.919, 4.444, 7.196], [8.658, 4.427, 8.815], [4.135, 9.626, 9.02], [7.357, 4.2, 9.738], [5.192, 8.976, 10.056], [2.21, 5.203, 14.7], [6.092, 4.233, 8.693], [2.177, 9.36, 12.603], [2.488, 2.455, 7.213], [8.942, 10.105, 8.573], [6.124, 3.7, 7.149], [1.508, 7.546, 6.435], [8.492, 1.073, 5.662], [7.372, 5.479, 10.746], [8.56, 0.298, 10.004], [9.77, 6.79, 10.711], [3.309, 4.565, 8.679], [6.03, 0.002, 5.561], [0.724, 1.404, 5.584], [4.319, 3.11, 10.683], [3.657, 2.791, 20.748], [5.407, 3.907, 21.029], [0.16, 5.318, 20.547], [5.4, 5.278, 22.498], [1.768, 9.826, 18.862], [5.624, 2.892, 17.331], [7.234, 5.533, 18.405], [7.16, 1.324, 22.139], [7.158, 0.068, 20.557], [9.12, 2.134, 14.972], [1.906, 0.028, 22.511], [8.121, 0.41, 15.354], [7.155, 8.041, 20.74], [5.471, 9.286, 18.83], [4.039, 3.867, 16.856], [8.918, 9.386, 18.899], [0.327, 5.684, 18.445], [3.66, 10.311, 18.386], [9.136, 2.98, 17.182], [2.189, 1.713, 15.446], [3.646, 5.318, 20.548], [8.938, 8.117, 17.199], [8.911, 3.906, 21.032], [8.904, 5.281, 22.499], [2.216, 6.703, 18.33], [5.509, 4.048, 18.955], [8.913, 0.029, 22.509], [5.408, 0.029, 22.512], [5.405, 9.159, 21.039], [3.58, 5.16, 18.325], [3.654, 0.067, 20.555], [3.194, 1.085, 17.01], [0.16, 2.791, 20.75], [3.651, 6.569, 22.133], [1.908, 3.909, 21.036], [0.01, 0.297, 18.301], [0.159, 0.069, 20.551], [0.154, 8.043, 20.743], [5.411, 2.471, 22.559], [1.9, 7.722, 22.562], [7.191, 9.512, 16.89], [5.208, 6.403, 18.136], [8.921, 1.487, 18.712], [3.659, 1.322, 22.139], [8.994, 4.143, 18.886], [9.019, 6.68, 18.686], [7.284, 6.978, 16.985], [1.91, 2.471, 22.566], [5.405, 7.719, 22.561], [0.596, 5.394, 14.263], [6.192, 0.501, 14.725], [7.152, 6.572, 22.128], [10.125, 4.84, 16.661], [7.15, 5.317, 20.543], [5.56, 8.074, 16.983], [8.906, 9.159, 21.035], [0.16, 1.32, 22.139], [0.449, 1.9, 17.113], [2.514, 6.07, 16.063], [7.185, 0.28, 18.489], [7.162, 2.792, 20.745], [8.901, 7.721, 22.56], [7.246, 4.112, 16.965], [3.446, 8.564, 17.176], [1.903, 9.159, 21.036], [3.653, 8.042, 20.749], [9.204, 7.079, 15.187], [5.388, 1.274, 18.5], [1.904, 5.279, 22.509], [8.909, 2.472, 22.566], [1.811, 4.231, 18.911], [0.153, 6.573, 22.133], [7.382, 1.631, 16.841], [8.664, 1.403, 12.456], [6.155, 9.134, 14.165], [5.139, 8.716, 11.673], [9.535, 2.135, 13.478], [9.658, 10.027, 16.54], [1.049, 0.355, 14.52], [5.19, 4.606, 12.704], [2.302, 3.616, 14.877], [10.09, 5.802, 15.424], [4.62, 6.971, 10.055], [5.081, 3.252, 12.06], [5.444, 8.195, 15.094], [10.491, 4.447, 13.161], [4.562, 1.316, 10.825]]}, "structure_after_r2SCAN": {"cell_angstrom": [10.5, 10.5, 28.0], "elements": "O Si O O O Si Si Si Si O O Si O O O O Si O O O O O O Si O Si O O O O O Si O O O O Si O O Si O O Si O Si Si O O O Si Si Si Si O Si Si O Si O O O Si Si O O O O O O O O O O Hf O O O Hf Hf Hf O O O Hf O O O O Hf Hf Hf Hf O Hf Hf O O O O O Hf Hf O O O Hf Hf Hf O O O O O O O Hf O O O O O O O Hf O O Hf Hf Hf O O Hf O O O O Hf O O O O O O Hf O O Be Be Be O O O O Be Li Be O Be Li", "tags": "100111011111110000011000110101110111101010111000010100011101000001110001222211122121211111112122112221212221222211121112211212122111221122112212111111111111111", "positions_angstrom": [[1.053, 8.836, 10.232], [4.524, 10.298, 6.097], [1.972, 4.996, 6.643], [3.182, 10.441, 10.094], [1.756, 3.543, 10.608], [0.755, 2.463, 11.245], [3.104, 3.962, 7.214], [2.177, 7.677, 16.587], [5.118, 0.735, 13.417], [1.211, 0.917, 11.275], [8.191, 7.244, 12.558], [1.322, 9.342, 13.879], [9.918, 2.484, 10.36], [7.384, 2.725, 10.423], [4.598, 0.019, 7.735], [3.506, 0.895, 5.434], [0.924, 6.164, 7.108], [7.426, 4.479, 6.49], [9.435, 8.549, 8.807], [0.506, 7.607, 16.959], [7.916, 9.24, 14.026], [1.912, 10.171, 7.039], [0.801, 6.593, 8.678], [9.848, 1.529, 6.442], [3.678, 1.119, 13.991], [8.666, 6.04, 11.594], [3.828, 8.836, 5.873], [10.392, 8.763, 13.273], [4.62, 3.964, 6.546], [0.405, 2.947, 12.789], [3.479, 5.574, 10.948], [0.05, 7.69, 9.634], [3.237, 8.404, 8.392], [5.581, 1.813, 12.338], [5.052, 7.228, 11.871], [3.263, 5.966, 13.501], [1.888, 9.973, 11.051], [7.57, 10.186, 7.691], [9.294, 4.837, 12.413], [2.565, 8.672, 6.917], [1.907, 8.414, 15.052], [9.697, 3.078, 6.848], [8.587, 1.683, 10.859], [5.375, 9.748, 12.685], [4.383, 5.854, 12.348], [2.15, 1.126, 6.317], [9.974, 0.565, 7.755], [9.91, 5.659, 6.725], [6.497, 2.114, 7.078], [3.217, 4.145, 10.238], [7.138, 0.727, 6.507], [8.99, 8.069, 13.691], [8.919, 4.444, 7.196], [8.658, 4.427, 8.815], [4.135, 9.626, 9.02], [7.359, 4.198, 9.731], [5.23, 8.971, 9.986], [2.32, 5.257, 14.582], [6.092, 4.233, 8.693], [2.264, 9.355, 12.493], [2.488, 2.455, 7.213], [8.942, 10.105, 8.573], [6.124, 3.7, 7.149], [1.508, 7.546, 6.435], [8.492, 1.073, 5.662], [7.394, 5.478, 10.723], [8.556, 0.287, 10.005], [9.821, 6.757, 10.697], [3.309, 4.565, 8.679], [6.03, 0.002, 5.561], [0.724, 1.404, 5.584], [4.311, 3.075, 10.658], [3.75, 2.887, 20.502], [5.5, 4.004, 20.784], [0.253, 5.414, 20.302], [5.493, 5.375, 22.252], [1.868, 9.944, 18.597], [5.69, 2.966, 17.087], [7.32, 5.594, 18.167], [7.253, 1.421, 21.893], [7.251, 0.164, 20.311], [9.196, 2.25, 14.857], [1.999, 0.125, 22.265], [8.187, 0.481, 15.15], [7.247, 8.138, 20.494], [5.564, 9.382, 18.586], [4.143, 3.981, 16.594], [9.006, 9.482, 18.663], [0.409, 5.777, 18.232], [3.767, 10.417, 18.152], [9.215, 3.058, 16.95], [2.225, 1.768, 15.262], [3.738, 5.415, 20.302], [9.005, 8.185, 17.0], [9.004, 4.003, 20.786], [8.997, 5.377, 22.253], [2.302, 6.835, 18.179], [5.588, 4.13, 18.704], [9.005, 0.125, 22.263], [5.5, 0.126, 22.266], [5.498, 9.256, 20.793], [3.657, 5.26, 18.076], [3.747, 0.163, 20.309], [3.366, 1.18, 16.737], [0.252, 2.888, 20.504], [3.744, 6.666, 21.887], [2.001, 4.005, 20.79], [0.095, 0.374, 18.063], [0.252, 0.165, 20.305], [0.246, 8.139, 20.497], [5.504, 2.568, 22.313], [1.993, 7.818, 22.317], [7.272, 9.581, 16.663], [5.293, 6.492, 17.922], [9.02, 1.581, 18.453], [3.752, 1.418, 21.893], [9.085, 4.242, 18.65], [9.09, 6.764, 18.473], [7.368, 7.044, 16.761], [2.003, 2.567, 22.32], [5.498, 7.815, 22.315], [0.733, 5.494, 14.079], [6.194, 0.474, 14.606], [7.245, 6.668, 21.882], [10.213, 4.924, 16.437], [7.243, 5.414, 20.298], [5.647, 8.139, 16.766], [8.998, 9.256, 20.789], [0.252, 1.416, 21.893], [0.589, 1.956, 16.872], [2.571, 6.102, 15.972], [7.26, 0.367, 18.257], [7.254, 2.889, 20.499], [8.994, 7.818, 22.314], [7.336, 4.169, 16.736], [3.539, 8.653, 16.96], [1.996, 9.256, 20.79], [3.746, 8.139, 20.503], [9.3, 7.15, 15.0], [5.473, 1.372, 18.298], [1.997, 5.376, 22.264], [9.002, 2.568, 22.32], [1.9, 4.323, 18.656], [0.246, 6.67, 21.887], [7.442, 1.695, 16.618], [8.702, 1.414, 12.442], [6.234, 9.196, 14.018], [5.239, 8.695, 11.574], [9.594, 2.226, 13.388], [9.714, 10.113, 16.297], [1.098, 0.369, 14.361], [5.311, 4.585, 12.604], [2.366, 3.665, 14.683], [10.204, 5.896, 15.228], [4.529, 6.984, 9.986], [5.173, 3.231, 11.973], [5.533, 8.192, 14.877], [10.578, 4.496, 13.065], [4.656, 1.3, 10.754]]}, "run_times": ["melt and quench of 2 cells with the learned potential PET-MAD, 64 runs (159 atoms): 2,230 to 5,603 s each on 4 vCPUs (AMD EPYC, Intel Xeon).", "r²SCAN relaxation, 128 runs (159 atoms): 107 to 1,411 s each on 16 vCPUs (AMD EPYC, Intel Xeon).", "HSE06 single point, 4 runs (159 atoms): 487 to 757 s each on 16 vCPUs (AMD EPYC, Intel Xeon)."]}